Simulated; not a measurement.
{"formula": "NaSrRu2O8", "space_group": "I-4", "property": "a calculation that gave no result", "of": {"calculation": "magnetocrystalline anisotropy", "settings": {"functional": "r2SCAN", "self-consistent": false}}, "method": {"name": "magnetocrystalline anisotropy, for the crystal as relaxed in r²SCAN", "program": "dft"}, "notes": ["The remaining notes are on the crystal's structure and ground state.", "Without a U, r²SCAN can turn an insulating oxide or halide with moments into a metal.", "r²SCAN can give a metal moments that are too large, or that the real one lacks, and can choose the wrong order."], "caution": "The crystal's structure or ground state is in some doubt; see the notes after the results.", "structure": {"cell": {"a": 5.329, "c": 11.951}, "sites": [["Na", "2a", 0, 0, 0], ["Sr", "2c", 0, 0.5, 0.25], ["Ru", "2b", 0, 0, 0.5], ["Ru", "2d", 0, 0.5, 0.75], ["O", "8g", 0.1331, 0.2579, 0.8294], ["O", "8g", 0.1383, 0.7618, 0.4207]], "relaxed_in": "r²SCAN", "starting_structure": "a calculated one from the Alexandria database"}, "ground_state": {"method": "r²SCAN", "program": "dft", "energy_above_hull_meV_per_atom": 25, "magnetic_order": "ferromagnetic", "kind_of_order_is_decided_in_this_method": false}, "notes_on_the_results": {"notes": ["The anisotropy is not settled, since the spins' response to spin–orbit coupling could not be solved.", "The remaining notes are on the crystal's structure and ground state.", "The magnetic order is undecided, since the lowest states are too close to rank with confidence.", "The Ru ions lie on a symmetry axis and, by a rough count from the net moment, may have their d level partly filled. Uniform strains that split it led to no clearly lower state, but no run started from a Jahn–Teller distortion that alternates from ion to ion. So r²SCAN could have missed a gap that needs such a distortion, or an order of the orbitals or charges.", "The ground state leaves out spin–orbit coupling, which is strong on Ru, and can change or remove the moments, and with them the order and any gap."]}, "run_times": {"this_calculation": ["r²SCAN single point with force-theorem magnetic anisotropy, stopped by an error (12 atoms, 245 k-points, spin-polarised): 70 s on 16 vCPUs (Intel Xeon)."]}}